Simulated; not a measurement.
{"formula": "CdZn3Te4", "space_group": "P-43m", "property": "phonon-limited carrier mobility", "of": {"carriers": "holes"}, "method": {"name": "Iterated Boltzmann equation with all phonons and electron–phonon matrix elements in PBEsol at the structure given, dipoles and quadrupoles included, on bands that our own script fitted to HSE06's, with spin–orbit coupling in the bands but not in the permittivities", "program": "ABINIT 10.8.3, and our DFT code for HSE06's bands", "known_error": "It leaves out defects, dopants and two-phonon scattering, and in our tests on ten mobilities it gave 0.7 to 3.2 times the measured value, and typically 1.7 times."}, "notes": ["The mobility is the ordered model's. Order can split the bands' edges, and scattering by disorder is left out, so the disordered alloy's may be several times lower.", "The permittivities are PBEsol's, with its gap widened by 1.04 eV, as much as HSE06 widens it between PBEsol's edges. 1/ε∞ − 1/ε₀, together with the polar phonons' energy, sets how strongly those of long wavelength scatter. The polar phonons that scatter most may lie below the highest. At shorter wavelengths the scattering keeps more of PBEsol's own screening.", "The remaining notes are on the crystal's structure and ground state.", "The gap in r²SCAN+rVV10 is typically 20 to 30% too narrow, by our tests.", "With spin–orbit coupling a gap in r²SCAN+rVV10 is usually too narrow, so it needn't be nearer the real one than the gap without."], "structure": {"cell": {"a": 6.192}, "sites": [["Cd", "1a", 0, 0, 0], ["Zn", "3c", 0, 0.5, 0.5], ["Te", "4e", 0.2598, 0.2598, 0.2598]], "relaxed_in": "r²SCAN+rVV10", "starting_structure": "an ordered model of a disordered alloy, made by putting other elements into a structure from the Materials Project or the Crystallography Open Database and relaxing it with the learned potential PET-OMat"}, "values": {"drift_mobility_300K_cm2_per_V_s": 140, "weighted_mobility_300K_cm2_per_V_s": 93, "diffusion_coefficient_300K_cm2_per_s": 3.6, "momentum_relaxation_time_300K_fs": 40, "acoustic_branches_share_of_resistance_to_nearest_5_percent": 10, "conductivity_mass_300K_in_electron_masses": 0.51, "density_of_states_mass_of_all_valleys_300K_in_electron_masses": 0.78, "effective_density_of_states_300K_1e19_per_cm3": 1.7, "modelled_seebeck_coefficient_at_1e18_per_cm3_300K_microvolt_per_K": 430, "modelled_highest_power_factor_300K_microwatt_per_cm_K2": 14, "electronic_permittivity": 7.3, "static_permittivity": 10.0, "highest_phonon_energy_meV": 25}, "ground_state": {"method": "r²SCAN+rVV10", "program": "our DFT code", "energy_above_hull_meV_per_atom": 11, "magnetic_order": "none"}, "notes_on_the_results": {"notes": ["The holes lie in one valley at Γ. The band nearest the gap holds 94% of the holes, and the next bands hold the rest.", "The Seebeck coefficient and the power factor are from a model with these carriers alone, in which the conductivity is a power of the energy, fitted to the Boltzmann equation's solution. The power factor is the highest within the doping that the model covers, at about 3 × 10¹⁹ per cm³. The model leaves out scattering by dopants, screening by their carriers, and phonon drag. In our tests on 19 samples of seven crystals, within the doping that it covers, the model gave 0.3 to 1.4 times the measured Seebeck coefficients, and typically 0.8 times. It gave 1.2 to 6 times four measured power factors. With a third as many wavevectors the power factor is 11% higher.", "With PBEsol's own bands (conductivity mass 0.56 mₑ) and electronic permittivity (9.0), the mobility would be about 1.2 times as high. With a third as many wavevectors for the carriers, the mobility changes by under 2%."]}, "run_times": {"this_property": ["ABINIT, PBEsol search for band valleys with its ground state (8 atoms, bands with spin–orbit coupling): 40 min on 32 vCPUs (AMD EPYC).", "ABINIT, PBEsol DFPT electron–phonon coupling with its ground state and iterative Boltzmann mobilities (8 atoms, 3×3×3 q-mesh, k-meshes up to 40×40×40 near the band edge, bands with spin–orbit coupling): 5.7 h on 60 vCPUs (Intel Xeon)."]}}